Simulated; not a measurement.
{"formula": "ZnCrP2O7", "space_group": "P-1", "property": "dielectric response", "method": {"name": "r²SCAN+U (U = 1 eV on Cr) finite displacements for the vibrations and the Born charges, by forces and Berry phases, and HSE06 perturbation theory for the electronic permittivity, at 0 K, in its magnetic order", "program": "dft", "known_error": "In our tests of this method on magnetic insulators in which HSE06 gave a value, most of them with a U, the electronic permittivity was typically 5% from the measured one (12 crystals, whose mean errors reached 10%), and the static one typically 7% (15, many measured at room temperature, whose mean errors reached 21%)."}, "notes": ["Perturbation theory here doesn't take r²SCAN with spin, so the electronic permittivity is HSE06's, on the same structure.", "The indices and the reflectance, at normal incidence, hold well below the gap and above the vibrations, and the polarisability is by Clausius and Mossotti's relation. A single permittivity is a mean over directions, and the single index and the reflectance follow from the mean electronic permittivity. The principal indices are listed lowest first, and the birefringence is their spread.", "Tensors have x along a and y in the plane of a and b, and a Born tensor is that of the atom at its site's listed position, with a row for each direction of the field. An element's sites are numbered in the structure's order.", "The listed frequencies are harmonic, at Γ and transverse, with each degenerate set given once. Stability away from Γ wasn't calculated.", "The remaining notes are on the crystal's structure and ground state.", "In our tests on oxides, the gap in r²SCAN with a U missed measured ones by 0.5 eV on average, and was about as often too wide as too narrow.", "r²SCAN+U can choose the wrong magnetic order, or give one to a crystal that really has none."], "caution": "The crystal's structure or ground state is in some doubt; see the notes after the results.", "values": {"static_permittivity": 9.04, "electronic_permittivity": 2.97, "ionic_permittivity": 6.07, "refractive_index": 1.72, "principal_refractive_indices": [1.704, 1.73, 1.734], "birefringence": 0.03, "reflectance_below_the_gap": 0.07, "electronic_polarisability_Å3_per_formula_unit": 11.6, "static_permittivity_tensor": [[8.03, -0.03, -2.76], [-0.03, 6.94, -0.19], [-2.76, -0.19, 12.1]], "electronic_permittivity_tensor": [[2.98, 0, 0.04], [0, 3.0, 0.01], [0.04, 0.01, 2.93]], "born_charges_e": [{"site": "Zn", "mean": 2.53, "tensor": [[2.67, 0.03, 0.06], [-0.01, 2.49, 0.13], [0.04, 0.1, 2.44]]}, {"site": "Cr", "mean": 2.28, "tensor": [[2.37, 0.03, 0.35], [0.04, 2.51, 0.04], [0.38, 0, 1.97]]}, {"site": "P1", "mean": 3.83, "tensor": [[3.68, -0.32, -0.24], [0.02, 3.82, -0.07], [0.06, -0.06, 4.0]]}, {"site": "P2", "mean": 3.87, "tensor": [[3.79, 0.1, 0.13], [-0.11, 4.03, -0.17], [-0.17, -0.03, 3.79]]}, {"site": "O1", "mean": -1.77, "tensor": [[-2.01, -0.56, 0.31], [-0.59, -1.91, 0.02], [0.39, 0.09, -1.4]]}, {"site": "O2", "mean": -1.8, "tensor": [[-1.59, 0.44, -0.34], [0.36, -2.43, 0.42], [-0.37, 0.4, -1.39]]}, {"site": "O3", "mean": -1.8, "tensor": [[-1.5, 0.19, -0.31], [0.18, -2.54, 0.52], [-0.21, 0.45, -1.36]]}, {"site": "O4", "mean": -1.7, "tensor": [[-1.66, -0.77, -0.11], [-0.73, -2.3, -0.21], [-0.01, -0.21, -1.14]]}, {"site": "O5", "mean": -1.75, "tensor": [[-1.74, 0.19, -0.4], [0.19, -1.19, -0.04], [-0.47, -0.09, -2.33]]}, {"site": "O6", "mean": -1.95, "tensor": [[-2.04, 0.52, 1.13], [0.51, -1.34, -0.65], [1.03, -0.62, -2.48]]}, {"site": "O7", "mean": -1.74, "tensor": [[-1.97, 0.16, -0.59], [0.14, -1.15, 0], [-0.66, -0.04, -2.1]]}], "infrared_active_frequencies_cm-1": [97, 117, 129, 147, 161, 186, 202, 233, 246, 293, 313, 342, 368, 381, 409, 418, 494, 523, 527, 542, 580, 588, 722, 932, 1029, 1042, 1055, 1090, 1149, 1177], "permittivity_that_each_adds": [0.93, 1.36, 0.18, 0.1, 0.59, 0.3, 0.29, 0.02, 0.28, 0.16, 0.11, 0.1, 0.06, 0.18, 0.07, 0.04, 0.01, 0.16, 0.01, 0.29, 0.03, 0.07, 0.04, 0.17, 0.03, 0.24, 0.05, 0.07, 0.12, 0.03], "other_optical_frequencies_cm-1": [85, 102, 108, 131, 139, 153, 171, 180, 187, 206, 225, 277, 289, 339, 346, 361, 380, 417, 432, 481, 527, 550, 562, 582, 602, 726, 941, 1035, 1052, 1065, 1085, 1136, 1169], "highest_polar_longitudinal_frequency_cm-1": 1257}, "structure": {"cell": {"a": 5.427, "b": 6.427, "c": 7.469, "alpha": 80.75, "beta": 87.35, "gamma": 71.97}, "sites": [["Zn", "2i", 0.1729, 0.3446, 0.3558], ["Cr", "2i", 0.2185, 0.8413, 0.824], ["P", "2i", 0.2787, 0.8002, 0.3826], ["P", "2i", 0.3146, 0.3144, 0.9078], ["O", "2i", 0.1068, 0.6512, 0.4296], ["O", "2i", 0.1177, 0.0426, 0.3236], ["O", "2i", 0.1429, 0.5457, 0.8278], ["O", "2i", 0.1967, 0.136, 0.8911], ["O", "2i", 0.4044, 0.3086, 0.1004], ["O", "2i", 0.4197, 0.7226, 0.2022], ["O", "2i", 0.4706, 0.7779, 0.5294]], "relaxed_in": "r²SCAN+U (U = 1 eV on Cr)", "starting_structure": "a calculated one from the Materials Project"}, "ground_state": {"method": "r²SCAN+U", "program": "dft", "energy_above_hull_meV_per_atom": 28, "magnetic_order": "ferromagnetic", "kind_of_order_is_decided_in_this_method": false}, "notes_on_the_results": {"notes": ["Of the 6.07 that the ions add to the mean permittivity, 1.36 comes from the vibration at 117 cm⁻¹ (kinetic energy 68% Zn and 22% O), 0.93 from that at 97 cm⁻¹ (57% Cr and 35% O) and 0.59 from that at 161 cm⁻¹ (65% O, 17% Cr and 12% Zn). The polar vibrations' mean frequency, weighted by what each adds and taken over inverse squares, is 151 cm⁻¹.", "The lowest optical vibration's kinetic energy is 51% O, 27% Cr and 13% Zn, and the highest one's 61% O and 39% P.", "The structure's symmetry forbids piezoelectricity.", "For comparison, the crystal was relaxed again and calculated wholly in PBEsol, with a U of 2.8 eV on Cr. Its volume there is 0.1% larger. Its gap on the k-mesh is then 2.57 eV. That gives a mean electronic permittivity of 3.33 and a static one of 9.73, with the lowest vibration at 81 cm⁻¹. That relaxation, and any run in PBEsol with phonons or Berry phases, count in this record's times, but not in its values.", "The remaining notes are on the crystal's structure and ground state.", "The magnetic order is undecided, since the lowest states are too close to rank with confidence.", "The gap depends on the order: in r²SCAN+U and on the same k-points, another state, with opposed spins and no net moment, has a gap that is 0.20 eV wider."]}, "run_times": {"this_property": ["r²SCAN+U finite-difference Γ-point phonons with their ground state (22 atoms, 75 k-points, spin-polarised): 18 min on 16 vCPUs (Intel Xeon).", "r²SCAN+U single point with Berry-phase polarisation, 67 runs (22 atoms, 120 k-points, spin-polarised): 23 to 61 s each on 16 vCPUs, summing to 43 min.", "HSE06 single point (22 atoms, 18 k-points, spin-polarised): 2.7 min on 16 vCPUs (Intel Xeon).", "HSE06 DFPT permittivity and Born charges with their ground state (22 atoms, 18 k-points, further k-points of its own for the field's response, spin-polarised): 7.0 min on 32 vCPUs (Intel Xeon).", "PBEsol+U single point (22 atoms, 48 k-points, spin-polarised): 6 s on 16 vCPUs (AMD EPYC).", "PBEsol+U single point, 4 runs (22 atoms, spin-polarised): from 13 s (24 k-points, light settings) to 40 s (168 k-points) on 4 vCPUs, summing to 90 s.", "PBEsol+U search for the lowest filling of the orbitals, 2 runs (22 atoms, 12 k-points, spin-polarised, light settings): 14 to 26 s each on 4 vCPUs (Intel Xeon).", "PBEsol+U relaxation (22 atoms, 48 k-points, spin-polarised, 6 steps): 1.7 min on 4 vCPUs (Intel Xeon Platinum 8488C).", "PBEsol+U single point with band energies, 2 runs (22 atoms, 168 k-points, spin-polarised): 61 s (bands at 156 k-points) and 96 s (bands at 16 k-points) on 4 vCPUs.", "PBEsol+U DFPT Γ-point phonons, permittivity and Born charges with their ground state (22 atoms, 75 k-points, further k-points of its own for the field's response, spin-polarised): 3.9 min on 16 vCPUs (Intel Xeon).", "Together these used 22 vCPU-hours."]}}